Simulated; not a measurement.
{"formula": "CoI2", "space_group": "P-3m1", "property": "the band gap in LAK, TASK, mTASK or HLE17, semilocal stand-ins for a hybrid", "method": {"name": "a meta-GGA made for gaps, starting from the crystal as relaxed in r²SCAN+U+rVV10 (U = 2.3 eV on Co)", "program": "VASP 6.6.1", "settings": {"functional": "LAK"}, "run_in": "LAK", "in_general": "Each meta-GGA is self-consistent on the ground state's structure and magnetic order, without spin–orbit coupling. In our tests against measured gaps, mean errors for s–p semiconductors and wide-gap insulators were: TASK +0.1 and −0.5 eV, mTASK +0.4 and +0.5, LAK −0.2 and −2.4, HLE17 −0.3 and −1.7, and r²SCAN −0.6 and −2.5. All were low for oxides with empty d shells, and TASK averaged −0.7 in oxides and fluorides. VASP gives the levels, and our own scripts find the band edges. Any check in GPAW calls Libxc through a wrapper of our own for LAK and HLE17, and makes some of its PAW files afresh."}, "values": {"band_gap_in_LAK_in_eV": 1.34, "excess_of_the_least_direct_gap_over_the_band_gap_in_LAK_in_eV": 0.02}, "structure": {"cell": {"a": 4.039, "c": 6.642}, "sites": [["Co", "1a", 0, 0, 0], ["I", "2d", "1/3", "2/3", 0.2357]], "relaxed_in": "r²SCAN+U+rVV10 (U = 2.3 eV on Co)", "starting_structure": "a calculated one from the Materials Project"}, "notes_on_the_results": {"notes": ["Band gap in LAK, by VASP, on the structure and in the magnetic order that r²SCAN+U+rVV10 gave: 1.34 eV, indirect. The least direct gap is 1.36 eV. That is in the zone of the magnetic cell, which is twice as large as the crystal's primitive cell and folds its bands. It has no U, but was started by a run in r²SCAN with one, in the ground state's filling of the d orbitals, and kept that filling.", "Band gap in r²SCAN+U+rVV10 itself, by our DFT code in the ground state: 2.00 eV, indirect.", "Moments within atomic spheres in LAK: Co 2.54 μB (r²SCAN+U+rVV10 has 2.62), I 0.15 μB (r²SCAN+U+rVV10 has 0.11)."]}, "run_times": {"this_calculation": ["VASP, LAK ground state and band-edge search, including its r²SCAN+U start (6 atoms, 72 k-points, spin-polarised): 3.5 min on 16 vCPUs (Intel Xeon)."]}}